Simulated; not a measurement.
{"property": "capture of carriers at a defect's level", "host": "bixbyite In₂O₃", "formula": "In2O3", "space_group": "Ia-3", "defect": "C on a site of O next to Sn on a site of In", "symbol": "C_O–Sn_In", "level": "(+3/+2)", "lies_on": "site 2 of In's 2 kinds (6 O at a mean 2.19 Å in the crystal)", "method": "Every value is calculated by DFT, and not measured, in our plane-wave PAW DFT code. Each is under its method's name: the screened hybrid HSE06; DD-r²SCAN, which is r²SCAN with a share of 1/ε∞ = 0.232 of unscreened exact exchange; the middle-range hybrid HISS; or plain r²SCAN, whose gap is too narrow. The cell has 160 sites, on r²SCAN's lattice, with one mean-value k-point and smooth cutoffs centred on 510 eV (HSE06 and HISS) and 540 eV (DD-r²SCAN and r²SCAN). Each charge's start came from a search of many sites, shapes and spins in r²SCAN and HSE06, on an earlier build. HSE06 relaxed those starts. To find two states that a downhill path joins, one charge's structure is then given the other charge and relaxed. Each method relaxed both states at those spins, and followed each along the line through the minima, with closed shells kept unpolarised. Lower electronic states were searched for at both minima's structures, and not at the other points. The points take a looser SCF tolerance than the default, which moved a test's energy by under 0.2 meV. Where the carrier leaves its orbital on the defect, the difference of the two curves is extended as a straight line. Levels have Kumagai and Oba's correction (Phys. Rev. B 89, 195205), and count from that method's own band edges. The ions beyond the cell are added, as a second vibration that a point charge displaces, to the relaxation energies, Huang–Rhys factors, light, barriers and cross-sections. Cross-sections follow Alkauskas, Yan and Van de Walle (Phys. Rev. B 90, 075202), on each method's anharmonic curves. All take HSE06's electron–phonon coupling with the bands within 26 meV of the edge, uncorrected for the cell's charge, and a point charge's Sommerfeld factor at HSE06's harmonic mean mass. That analysis is by our own code. There is no spin–orbit coupling, dispersion term, vibrational entropy or narrowing of the gap by vibrations.", "lab_check": {"result": "This kind missed most of the marks that were set before it was compared with measurements. Only its levels passed. The figures are HSE06's, mostly for Si, Ge and GaN, and no gate oxide or silicon nitride was checked.", "levels": "Passed in HSE06 and DD-r²SCAN, and missed in the other two. 55 of 57 were found, and missed by 0.13 eV on average (10% of the gap), and by up to 0.67. DD-r²SCAN's missed by 0.13, HISS's by 0.18 and r²SCAN's by 0.28. Differences within a host missed by 0.14 eV, which is 90% of their mean size, though those over 0.2 eV had the right sign in 93% of pairs. The only three in oxides (Ga₂O₃ and ZnO) were all about 0.4 eV too shallow (34 to 71% of their depth). HSE06's gaps of GaN and AlN are 8% too narrow, and the other hybrids' 5 to 16% too wide. Oxides' gaps may be further off.", "relaxation_energies": "Missed. 20 were too large by 0.17 eV on average (53% of the measured mean), as an offset and not a factor, and the other hybrids' were larger still. In GaN about 0.07 eV of that comes from how the measured ones are defined. Changes within a host were good to 28%, and those over 0.1 eV had the right sign in 96% of pairs. Ten phonon energies were 37% too low, largely as they leave out the ions beyond the cell.", "light": "Missed. All 16 energies were too low, by 0.45 eV on average (17%; DD-r²SCAN's missed by 12% and HISS's by 11%) and by up to 1.3 in ZnO, though changes over 0.2 eV within a host all had the right sign. Ten widths in GaN were within 11% on average, but their order was unreliable.", "cross_sections": "Missed badly. 30 of 44 got a value. The 16 that release under three times their relaxation energy were off by a median factor of 10, and by up to 10⁵. The other 14 were off by a median factor of about 6,000, and by up to 10¹⁰ or more, nearly all too low, as were all 7 at attractive centres.", "barriers": "Missed. The cross-sections' own had a value for only 11, which missed by 0.02 eV on average, or as much as their size. Of the 16 classical barriers on the curves, 8 were under 0.1 eV, and the rest were 0.12 to 2.3 eV. So a high barrier or a small cross-section here doesn't show that the real capture is slow."}, "known_error": "A random sample, of 69 levels of 25 defects, was repeated in HSE06 in a cell about twice as large, at one k-point. In gaps over 2 eV the levels moved by 0.3% of the gap on average, the relaxation energies by 1.5% of their mean and the barriers by 5% of theirs. In narrower gaps those were 1.3%, 7% and 27%, the last mostly in a few cases. Cross-sections typically moved under twofold, but at worst by over 10⁵ (in Ge). By the later, fuller set of those repeats, about one in nine distances between the minima, and one in seven Huang–Rhys factors, moved by 10% or more. Searching 26 crossings in all coordinates changed their barriers by about 20% of their mean, and lowered 5 by over 0.1 eV. In a small cell, VASP's HSE06 repeated 172 sums of the two relaxation energies to 0.3% of their mean in the wider gaps, and to 0.5% in the narrower. In one more it ended in another electronic state, and was 55% higher. A barrier that rests on an extended curve is rough. Searching 61 defects again, with three times the random moves, found a lower state at 7 of their 183 stable charges (4%).", "definitions": "Q is the mass-weighted distance along the straight line from the higher charge's minimum (x = 0) to the lower's (x = 1). A charge's relaxation energy is its energy at the other's structure above its own minimum. Its phonon energy is from the cell's curvature along Q about that minimum, and its Huang–Rhys factor counts the phonons in its relaxation. A barrier on the curves is the least classical energy at which the two states meet, with the carrier at its band's edge. Tunnelling or a crossing off the line can make a real activation energy far lower, and a repulsive centre's field adds to it. Marcus's is (released − λ)²/4λ, for the mean relaxation energy λ, where the two are within twofold. A capture is inverted if it releases more than the final charge's relaxation energy. Light's energies are vertical ones, between the level and that band's edge. They're given where they lie in the gap and both charges keep the carrier on the defect, and don't show that it glows. A width is at half height, for a Gaussian. It takes one vibration along the line for all those in the cell, and so is narrower than they would give wherever soft and stiff ones both take part. A cross-section is for direct capture by many phonons alone, into one final structure, and is the coefficient over √(3kT/m), with the density-of-states mass. It leaves out capture through excited or hydrogen-like states, other vibrations, Auger capture and light, so a real one can be far larger. The carrier is taken to be in its band, though many oxides trap holes by themselves. A host's atom between the sites, with an empty site beside it, has sometimes just swung aside by about 1 Å, with its bonds whole. A small v is a vacancy.", "notes_with_values_in_HSE06_unless_they_name_another_method": ["In this host HSE06 traps a hole with no defect, about 0.12 eV from its band's edge. So a defect binds one only by as much as its level is deeper than that.", "Some of these results are doubtful; see the notes after them."], "band_gap_eV": {"HSE06": 2.6, "DD-r²SCAN": 3.52, "HISS": 3.55, "r²SCAN": 1.67}, "level_above_valence_band_eV": {"HSE06": 1.67, "DD-r²SCAN": 2.06, "HISS": 2.2, "r²SCAN": 0.84}, "distance_between_the_minima_u½Å": {"HSE06": 3.72, "DD-r²SCAN": 3.51, "HISS": 3.66, "r²SCAN": 3.3}, "longest_move_of_an_atom_Å": {"HSE06": 0.32, "DD-r²SCAN": 0.3, "HISS": 0.32, "r²SCAN": 0.27}, "part_of_each_relaxation_energy_from_ions_beyond_the_cell_eV": 0.22, "states": [{"charge": 3, "net_spin_μB": 0, "structure_in_HSE06": "One Sn lies on a 6-fold site of In, with 5 O at 2.04 to 2.20 Å and 1 C at 2.21 Å. One C lies 0.77 Å from a 4-fold site of O, with 1 O at 1.28 Å, 1 Sn at 2.21 Å and 2 In at 2.32 to 2.54 Å. One O lies between the sites, with 1 C at 1.28 Å, 3 In at 2.22 to 2.81 Å and 1 O at 2.88 Å. A 4-fold site of O is empty, 4.06 Å from the Sn, 2.37 Å from the C and 1.10 Å from the O.", "relaxation_energy_eV": {"HSE06": 1.13, "DD-r²SCAN": 1.2, "HISS": 1.31, "r²SCAN": 0.93}, "phonon_energy_meV": {"HSE06": 23, "DD-r²SCAN": 25, "HISS": 25, "r²SCAN": 23}, "Huang_Rhys_factor": {"HSE06": 43.0, "DD-r²SCAN": 42.0, "HISS": 47.0, "r²SCAN": 33.0}}, {"charge": 2, "net_spin_μB": 1, "structure_in_HSE06": "One Sn lies on a 6-fold site of In, with 5 O at 2.06 to 2.21 Å and 1 C at 2.21 Å. One C lies 0.84 Å from a 4-fold site of O, with 1 O at 1.39 Å, 2 In at 2.20 to 2.38 Å and 1 Sn at 2.21 Å. Those two atoms are 2.21 Å apart. Of the host's other atoms, these have drawn apart: In–O from 2.23 to 3.24 Å.", "relaxation_is_a_rough_one_from_an_extended_curve_in": "HSE06 and r²SCAN", "relaxation_energy_eV": {"HSE06": 1.19, "DD-r²SCAN": 1.23, "HISS": 1.29, "r²SCAN": 0.97}, "phonon_energy_meV": {"HSE06": 28, "DD-r²SCAN": 29, "HISS": 30, "r²SCAN": 28}, "Huang_Rhys_factor": {"HSE06": 37.0, "DD-r²SCAN": 37.0, "HISS": 39.0, "r²SCAN": 30.0}}], "electron_capture": {"reaction": "C_O–Sn_In(+3) + e⁻ → C_O–Sn_In(+2)", "centre": "attractive", "energy_released_eV": {"HSE06": 0.94, "DD-r²SCAN": 1.46, "HISS": 1.34, "r²SCAN": 0.83}, "barrier_rests_on_an_extended_curve_in": "HSE06, DD-r²SCAN, HISS and r²SCAN", "barrier_on_the_curves_eV": {"HSE06": 0.01, "DD-r²SCAN": 0.02, "HISS": 0.0, "r²SCAN": 0.01}, "Marcus's_barrier_eV": {"HSE06": 0.01, "DD-r²SCAN": 0.01, "HISS": 0.0, "r²SCAN": 0.0}, "emitted_light_eV": {"DD-r²SCAN": 0.24, "HISS": 0.05}, "absorbed_light_that_frees_the_carrier_eV": {"HSE06": 2.07, "DD-r²SCAN": 2.66, "HISS": 2.65}, "doubts_on_the_cross_section": "An attractive centre often captures much faster through its hydrogen-like states.", "direct_multiphonon_cross_section_at_300_K_cm²": {"HSE06": 3.2e-15, "DD-r²SCAN": 4.3e-15, "HISS": 6.4e-15, "r²SCAN": 4.2e-15}, "its_range_among_the_hybrids_in_decades": 0.3, "in_HSE06": {"coupling_eV_per_u½Å": 0.0041, "coupling_taken_at": "C_O–Sn_In(+2)", "Sommerfeld_factor_at_300_K": 22.0, "coefficient_at_300_K_cm³_per_s": 7.9e-08, "cross_section_cm²": {"150 K": 6.4e-15, "450 K": 2e-15}, "its_activation_energy_near_300_K_eV": -0.03}}, "hole_capture": {"reaction": "C_O–Sn_In(+2) + h⁺ → C_O–Sn_In(+3)", "centre": "repulsive", "energy_released_eV": {"HSE06": 1.67, "DD-r²SCAN": 2.06, "HISS": 2.2, "r²SCAN": 0.84}, "barrier_on_the_curves_eV": {"HSE06": 0.09, "r²SCAN": 0.0}, "Marcus's_barrier_eV": {"HSE06": 0.06, "DD-r²SCAN": 0.15, "HISS": 0.16, "r²SCAN": 0.0}, "emitted_light_eV": {"HSE06": 0.54, "DD-r²SCAN": 0.86, "HISS": 0.89}, "its_width_at_0_K_eV": {"DD-r²SCAN": 0.46, "HISS": 0.48}, "absorbed_light_that_frees_the_carrier_eV": {"DD-r²SCAN": 3.28, "HISS": 3.49}, "doubts_on_the_cross_section": "A point charge overstates the repulsion of so heavy or weakly screened a carrier.", "direct_multiphonon_cross_section_at_300_K_cm²": {"HSE06": "under 1e-24", "DD-r²SCAN": "under 1e-24", "HISS": "under 1e-24"}, "in_HSE06": {"coupling_eV_per_u½Å": 0.0059, "coupling_taken_at": "C_O–Sn_In(+2)", "Sommerfeld_factor_at_300_K": 2.3e-10}}, "agreement_between_methods": {"the_level_lies": {"in the gap's upper half": "HSE06, DD-r²SCAN, HISS and r²SCAN"}, "the_lower_barrier_on_the_curves_is": {"the electron's": "HSE06, DD-r²SCAN and HISS", "neither, within 0.05 eV or both too high": "r²SCAN"}, "the_electron's_capture_is": {"not inverted": "HSE06 and r²SCAN", "inverted": "DD-r²SCAN and HISS"}, "the_hole's_capture_is": {"inverted": "HSE06, DD-r²SCAN and HISS", "not inverted": "r²SCAN"}, "range_of_λ_among_the_hybrids_as_percent_of_its_mean": 11}, "atoms_in_HSE06": {"orbital_that_takes_the_carrier": "By Löwdin's projections at x = 0.5 and one k-point, which can make like atoms differ, it has 49% on C1 (mostly p) and 21% on O1 (mostly p), and 1% on the half of the atoms that is furthest from the defect.", "bonds_and_near_distances_that_change_most_Å_from_+3_to_+2": ["In1–C1 2.535 → 2.200", "In5–O1 2.814 → 2.499", "In3–O1 2.537 → 2.265", "In1–O1 2.224 → 2.354", "C1–O1 1.277 → 1.388", "In6–O8 2.322 → 2.247"], "columns": "atom | place at x = 0, in Å from the defect's middle | move to x = 1, in Å | moments at x = 0 and 1, in μB | Bader charges likewise", "nearest_atoms": ["Sn1 | 2.07 0.42 0.89 | -0.11 0.01 -0.04 | 0.00 0.02 | 2.37 2.33", "C1 | 0.12 0.75 -0.09 | -0.08 -0.13 -0.13 | 0.00 0.42 | 0.18 -0.35", "O1 | -0.69 -0.23 -0.28 | -0.19 -0.19 0.18 | 0.00 0.24 | -1.27 -1.21", "O2 | 3.15 -1.00 -0.09 | -0.02 0.01 0.00 | 0.00 0.00 | -1.32 -1.32", "O3 | 3.51 1.20 2.12 | -0.04 -0.02 -0.03 | 0.00 0.00 | -1.31 -1.31", "O4 | 1.00 -1.06 1.90 | 0.00 0.01 0.05 | 0.00 0.00 | -1.32 -1.32", "O5 | 3.05 1.70 -0.55 | -0.03 -0.01 -0.02 | 0.00 0.00 | -1.31 -1.31", "O6 | 0.82 1.68 2.20 | -0.01 0.02 0.04 | 0.00 0.04 | -1.29 -1.31", "In1 | -0.56 0.17 -2.47 | 0.06 0.09 0.14 | 0.00 0.09 | 1.92 1.85", "In2 | -0.61 2.76 0.81 | 0.00 -0.09 -0.01 | 0.00 0.07 | 1.87 1.86", "In3 | -0.44 -2.44 0.93 | -0.01 0.05 0.00 | 0.00 0.00 | 1.96 1.98", "In4 | -2.81 -2.49 -1.77 | 0.04 0.04 0.00 | 0.00 0.00 | 1.94 1.94", "In5 | -3.20 -0.07 0.97 | 0.08 -0.04 -0.03 | 0.00 0.01 | 1.95 1.97", "O7 | -4.07 -1.33 -0.55 | -0.01 -0.01 0.00 | 0.00 0.00 | -1.30 -1.30", "O8 | 0.95 1.41 -3.16 | 0.01 0.04 -0.14 | 0.00 0.03 | -1.29 -1.30", "In6 | -0.55 2.79 -4.28 | 0.01 -0.01 -0.04 | 0.00 0.00 | 1.98 1.98"]}, "curves_in_HSE06": {"columns": "x | Q in u½Å | the cell's energy in eV above its own minimum, of C_O–Sn_In(+3) | of C_O–Sn_In(+2). Brackets mark a point that the curve leaves out, as one charge's electrons are changing their state there or before it, and a dash one that wasn't obtained.", "points": ["-1.79 | -6.67 | 2.625 | (3.411)", "-1.32 | -4.93 | 1.409 | (2.197)", "-0.86 | -3.18 | 0.591 | (1.383)", "-0.40 | -1.48 | 0.132 | (0.926)", "0.00 | 0.00 | 0.000 | (0.776)", "0.25 | 0.93 | 0.054 | 0.589", "0.50 | 1.86 | 0.221 | 0.288", "0.75 | 2.79 | 0.505 | 0.077", "1.00 | 3.72 | 0.908 | 0.000", "1.34 | 4.99 | 1.671 | 0.170", "1.63 | 6.06 | 2.558 | 0.635", "1.90 | 7.08 | (3.680) | 1.437", "2.17 | 8.07 | (5.097) | 2.635"]}, "host_crystal": {"primitive_cell_Å": ["5.0785 5.0785 5.0785", "5.0785 -5.0785 -5.0785", "-5.0785 5.0785 -5.0785"], "supercell_matrix": [[-1, 1, 0], [-1, -1, -2], [-1, -2, -1]], "nearest_image_Å": 14.4, "means_over_directions_in_r²SCAN": {"optical_permittivity": 4.31, "static_permittivity": 10.5, "mean_longitudinal_optical_phonon_meV": 70}, "masses_of_one_band_and_valley_in_HSE06": {"electron": {"density_of_states": 0.22, "harmonic_mean": 0.22}, "hole": {"density_of_states": 5.0, "harmonic_mean": 4.4}}}, "notes_on_the_results": {"notes_with_values_in_HSE06_unless_they_name_another_method": ["This C_O–Sn_In(+3) lies 0.32 eV above the lowest that was found at that charge, which lies on site 1 of In's 2 kinds (6 O at a mean 2.18 Å in the crystal). The level between the two charges' lowest states, which needs a change of site, is at 1.99 eV from the valence band's edge.", "C_O–Sn_In(+3) is never the lowest charge (a negative U), by at least 0.18 eV: +5 and +2 are equal at 2.18 eV from the valence band's edge, though their lowest states and its own aren't all on one kind of site.", "The search for starts, in HSE06 or r²SCAN, met a state a little under its own lowest C_O–Sn_In(+3), at this charge or another, in which the host had rearranged further or another defect had formed. That state wasn't taken as a start.", "At its own structure C_O–Sn_In(+3) has a lower electronic state than the one whose values are given: by 0.05 eV in DD-r²SCAN (net spin 0 μB) and 0.04 eV in r²SCAN (net spin 0 μB).", "At the other charge's structure C_O–Sn_In(+3) has a lower electronic state than the one whose values are given: by 0.21 eV in HSE06 (net spin 2 μB), 0.36 eV in DD-r²SCAN (net spin 2 μB), 0.27 eV in HISS (net spin 2 μB) and 0.22 eV in r²SCAN (net spin 2 μB).", "In the search for starts this pair at +3 and +2 lay above its separated parts at every Fermi level, so there it isn't bound, and would last only while they can't move."]}, "run_times": ["HSE06 relaxation and search for lower electronic states in our DFT code, 4 runs (160 atoms): 34 to 146 s each on one H100.", "HSE06 in our DFT code: both charges' relaxations, the points of both curves, and the searches for lower electronic states (160 atoms): 356 s on one H100.", "HSE06 relaxation of the perfect supercell, and band edges in the primitive cell, in our DFT code (160 atoms): 18 s on one H200.", "HSE06 electron–phonon couplings with the band edges in our DFT code (160 atoms): 203 s on one H100.", "DD-r²SCAN in our DFT code: both charges' relaxations, the points of both curves, and the searches for lower electronic states (160 atoms): 586 s on one H100.", "DD-r²SCAN relaxation of the perfect supercell, and band edges in the primitive cell, in our DFT code (160 atoms): 17 s on one H100.", "HISS in our DFT code: both charges' relaxations, the points of both curves, and the searches for lower electronic states (160 atoms): 388 s on one H100.", "HISS relaxation of the perfect supercell, and band edges in the primitive cell, in our DFT code (160 atoms): 38 s on one H200.", "r²SCAN in our DFT code: both charges' relaxations, the points of both curves, and the searches for lower electronic states (160 atoms): 2,189 s on 32 vCPUs (Intel Xeon 6975P-C).", "r²SCAN relaxation of the perfect supercell, and band edges in the primitive cell, in our DFT code (160 atoms): 28 s on 32 vCPUs (AMD EPYC)."]}